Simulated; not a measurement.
{"property": "how strain changes a hop's barrier", "host": "fcc Au", "formula": "Au", "defect": "an interstitial H", "symbol": "H_i", "method": "Plane-wave PAW DFT, in a supercell of 108 sites with 4×4×4 k-points, Methfessel–Paxton smearing of 0.2 eV and the defect's own symmetry, at 0 K and without vibrations, dispersion or spin–orbit coupling. The starts are the lowest form and the highest saddle of the lowest path for long-range travel that a search with elastic bands had found in r²SCAN, without strain and with an older build. PBEsol relaxed the atoms to 0.005 eV/Å without strain, and to 0.01 at each strain of the series. The saddle, to twice those forces, came from a minimum-mode search on 2×2×2 k-points that tested its curvature and order once but not its ends, and was mostly followed by relaxations across that mode and our own Newton steps along it. r²SCAN and RPBE each moved the atoms again, without strain. Each method has its own lattice and elastic constants, and its cutoff's middle is 510 eV in PBEsol, 570 eV in r²SCAN and 510 eV in RPBE. Each relaxed cell was searched for lower electronic states of that symmetry. A strained one starts from the unstrained structure and magnetic order, so another form may come lower under strain. Dipoles come from the stress less the perfect supercell's, averaged over the defect's own symmetry.", "known_error": "This kind missed its check against measurements. The main methods missed five measured migration volumes, all small and four of them in metals, by 93% of their mean size on average, and one in its sign. PBEsol came within 15% on average of ten activation volumes of diffusion in Cu, Ag, Au and Al, but those are mostly the vacancy's formation. Five interstitials' anisotropies at rest in bcc metals came within 4% on average, though four were measured only as one range. No compound or saddle's anisotropy was checked. The k-mesh suits the barrier and the migration volume, in which its error mostly cancels, but is coarse for each state's own relaxation volume and dipole. ", "definitions": "Strain and stress are positive in tension. The conventional cell's a lies along x and its b in the plane of x and y, and tensors are listed as xx, yy, zz, yz, xz and xy. The elastic dipole is minus the formation energy's slope in the strain, with the atoms' chemical potentials fixed. The relaxation volume is that energy's slope in the pressure, where 1 Å³ is 6.24 meV/GPa. It's the crystal's change of volume at a fixed number of sites. An atom's listed neighbours are only its nearest, and may leave out bonds that are over about a tenth longer. The barrier is the saddle's energy over the lowest form's, which needn't lie beside it, and leaves out the defect's formation. The migration dipole is the saddle's less the mean over the lowest form's orientations, and a positive migration volume means that pressure raises the barrier. Under biaxial strain the crystal is a film on the named plane with a free face, and under uniaxial stress a bar along the named direction with free sides, both by linear elasticity. Slopes are for the printed orientation under each equivalent plane or direction. The series takes at each sign the one that lowers the energy most, as if the defect could turn, and does so for the form and the saddle separately, so it gives the easiest copy of this hop, which needn't be enough for long-range travel. The barrier's slopes hold only while a strain splits the lowest form's orientations by less than kT.", "notes": [], "host_crystal": {"space_group": "Fm-3m", "a_b_c_Å": {"PBEsol": [4.083, 4.083, 4.083], "r²SCAN": [4.124, 4.124, 4.124], "RPBE": [4.198, 4.198, 4.198]}, "volume_per_atom_Å3": {"PBEsol": 17.01, "r²SCAN": 17.54, "RPBE": 18.5}, "bulk_modulus_GPa": {"PBEsol": 175, "r²SCAN": 154, "RPBE": 121}, "elastic_constants_in_PBEsol_GPa": {"C11": 193, "C12": 166, "C44": 34}}, "lowest_form": {"structure_in_PBEsol": {"point_group_within_0.04_Å": "-43m", "in_words": "One H lies between the sites, with 4 Au at 1.88 Å.", "nearest_atoms_Å": ["H 0.00 0.00 0.00", "Au -1.08 1.08 1.08", "Au -1.08 -1.08 -1.08", "Au 1.08 1.08 -1.08", "Au 1.08 -1.08 1.08"]}, "Bader_charges_and_volumes_in_PBEsol": "H +0.01 e and 2.5 Å³", "elastic_dipole_eV": {"PBEsol": [4.7, 4.7, 4.7, 0.0, 0.0, 0.0], "r²SCAN": [4.5, 4.5, 4.5, 0.0, 0.0, 0.0], "RPBE": [3.9, 3.9, 3.9, 0.0, 0.0, 0.0]}, "relaxation_volume_Å3": {"PBEsol": 4.3, "r²SCAN": 4.7, "RPBE": 5.1}}, "saddle": {"structure_in_PBEsol": {"point_group_within_0.04_Å": "mm2", "in_words": "One H lies between the sites, with 2 Au at 1.87 Å.", "nearest_atoms_Å": ["H 0.00 0.00 0.00", "Au 0.00 -1.85 -0.28", "Au 0.00 0.28 1.85"]}, "Bader_charges_and_volumes_in_PBEsol": "H +0.05 e and 2.5 Å³", "elastic_dipole_eV": {"PBEsol": [3.6, 3.9, 3.9, 0.0, 0.0, 0.0], "r²SCAN": [3.8, 4.3, 4.3, 0.0, 0.0, 0.0], "RPBE": [3.3, 3.6, 3.6, -0.1, 0.0, 0.0]}, "relaxation_volume_Å3": {"PBEsol": 3.5, "r²SCAN": 4.3, "RPBE": 4.7}}, "hop": {"largest_moves_between_its_ends": "H by (-2.0, 0.0, 0.0) Å", "barrier_eV": {"PBEsol": 0.11, "r²SCAN": 0.17, "RPBE": 0.14}, "migration_dipole_eV": {"PBEsol": [-1.2, -0.9, -0.9, 0.0, 0.0, 0.0], "r²SCAN": [-0.7, -0.2, -0.2, 0.0, 0.0, 0.0], "RPBE": [-0.6, -0.2, -0.2, -0.1, 0.0, 0.0]}, "migration_volume_Å3": {"PBEsol": -0.9, "r²SCAN": -0.4, "RPBE": -0.5}, "slopes_of_the_barrier": {"meV_per_%_of_biaxial_strain": {"(1 1 1), (1 -1 -1), (1 1 -1), (1 -1 1)": {"PBEsol": 6, "r²SCAN": 2, "RPBE": 2}}, "meV_per_%_of_strain_under_uniaxial_stress": {"[1 0 0]": {"PBEsol": 4, "r²SCAN": 5, "RPBE": 4}, "[0 1 0], [0 0 1]": {"PBEsol": -1, "r²SCAN": -2, "RPBE": -2}}}, "classical_rates_with_an_assumed_prefactor_of_1e13_per_s": {"at_400_°C": "A method's barrier is under 3 kT, so such a rate doesn't apply."}}, "agreement_of_the_methods": "Each of the defect's volumes and slopes has 3 methods. Of the 3 that aren't close to zero, they agree on every sign, and their range is a median 26% of the largest size.", "series_in_PBEsol": {"hydrostatic_pressure": {"volume_change_%": [-1.5, 0.0, 1.5], "pressure_GPa": [2.75, 0.0, -2.5], "lowest_form": {"mean_distance_from_H_to_its_4_nearest_Au_Å": [1.866, 1.875, 1.885]}, "saddle": {"mean_distance_from_H_to_its_2_nearest_Au_Å": [1.88, 1.868, 1.856]}, "barrier_eV": [0.091, 0.107, 0.12]}, "biaxial_strain_on_(1 1 1)_unless_another_is_named": {"strain_%": [-2.0, -1.0, 0.0, 1.0, 2.0], "stress_GPa": [-4.09, -1.82, 0.0, 1.45, 2.59], "volume_change_per_unit_strain": 0.62, "lowest_form": {"mean_distance_from_H_to_its_4_nearest_Au_Å": [1.873, 1.873, 1.875, 1.881, 1.887]}, "saddle": {"mean_distance_from_H_to_its_2_nearest_Au_Å": [1.873, 1.87, 1.868, 1.864, 1.86]}, "barrier_eV": [0.098, 0.102, 0.107, 0.114, 0.117]}, "uniaxial_stress_along_[1 0 0]_unless_another_is_named": {"strain_%": [-1.0, 0.0, 1.0], "stress_GPa": [-0.35, 0.0, 0.42], "volume_change_per_unit_strain": 0.07, "lowest_form": {"mean_distance_from_H_to_its_4_nearest_Au_Å": [1.875, 1.875, 1.876]}, "saddle": {"direction": ["[1 0 0]", null, "[0 1 0]"], "mean_distance_from_H_to_its_2_nearest_Au_Å": [1.869, 1.868, 1.869]}, "barrier_eV": [0.101, 0.107, 0.104]}}, "run_times": ["PBEsol relaxation and search for lower states of the perfect supercell, in the DFT code (108 atoms): 129 s on 32 vCPUs (Intel Xeon).", "PBEsol relaxation and search for lower states, in the DFT code (109 atoms): 129 s on 32 vCPUs (AMD EPYC).", "PBEsol relaxations and searches for lower states under strain of the perfect supercell, in the DFT code, 4 runs (108 atoms): 187 to 395 s each on 32 vCPUs (AMD EPYC, Intel Xeon).", "PBEsol relaxations and searches for lower states under strain, in the DFT code, 3 runs (109 atoms): 302 to 1,482 s each on 32 vCPUs (AMD EPYC, Intel Xeon).", "PBEsol saddle search, in the DFT code (109 atoms): 465 s on 32 vCPUs (AMD EPYC).", "PBEsol saddle search and search for lower states, in the DFT code (109 atoms): 416 s on 32 vCPUs (Intel Xeon).", "PBEsol saddle searches and searches for lower states under strain, in the DFT code, 3 runs (109 atoms): 647 to 1,648 s each on 32 vCPUs (AMD EPYC, Intel Xeon).", "PBEsol saddle searches and searches for lower states under strain, in the DFT code, in which at least one calculation stopped for want of memory (109 atoms): 697 s on 32 vCPUs (AMD EPYC).", "r²SCAN relaxation and search for lower states of the perfect supercell, in the DFT code (108 atoms): 193 s on 32 vCPUs (Intel Xeon).", "r²SCAN relaxation and search for lower states, in the DFT code (109 atoms): 206 s on 32 vCPUs (AMD EPYC).", "r²SCAN saddle search and search for lower states, in the DFT code (109 atoms): 473 s on 32 vCPUs (AMD EPYC).", "RPBE relaxation and search for lower states of the perfect supercell, in the DFT code (108 atoms): 39 s on 32 vCPUs (AMD EPYC).", "RPBE relaxation and search for lower states, in the DFT code (109 atoms): 97 s on 32 vCPUs (AMD EPYC).", "RPBE saddle search and search for lower states, in the DFT code (109 atoms): 364 s on 32 vCPUs (Intel Xeon)."]}